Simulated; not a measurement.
{"formula": "DyRe2", "space_group": "P6_3/mmc", "property": "plasma frequency and Fermi velocity", "method": {"name": "r²SCAN", "program": "Our DFT code and BoltzTraP2 26.3.1", "known_error": "In our tests on 28 metals, its plasma frequencies missed the measured ones by 13% in the median and were mostly too high, most of all in the magnets Fe and FeSn, at 1.7 and 2.6 times the measured."}, "notes": ["BoltzTraP2 interpolated the bands from 9768 irreducible k-points. The sums over the Fermi surface are at 300 K, without spin–orbit coupling. The plasma frequency is Drude's, unscreened. All electrons are taken to have one mean free path λ, which isn't calculated. Correlations that make electrons heavier are left out.", "The remaining notes are on the crystal's structure and ground state.", "Dy is calculated as trivalent, with its 4f electrons held in the core, so their moment and levels are left out. Its PAW file is pslibrary's, regenerated with an added f projector that was set by agreement with VASP.", "The ground state's values with spin–orbit coupling are our DFT code's without it, plus the changes that VASP finds in r²SCAN, since our DFT code can't add it with our PAW files that hold 4f electrons in the core."], "values": {"plasma_frequency_eV": 4.0, "rms_fermi_velocity_1e5_m_per_s": 4.0, "resistivity_times_mean_free_path_1e-16_ohm_m2": 13.5, "lowest_plasma_frequency_eV": 3.85, "highest_plasma_frequency_eV": 4.29, "resistivity_times_mean_free_path_along_best_axis_1e-16_ohm_m2": 11.3, "resistivity_times_mean_free_path_along_worst_axis_1e-16_ohm_m2": 15.0}, "structure": {"cell": {"a": 5.394, "c": 8.793}, "sites": [["Dy", "4f", "1/3", "2/3", 0.0617], ["Re", "2a", 0, 0, 0], ["Re", "6h", 0.8293, 0.6586, 0.25]], "relaxed_in": "r²SCAN", "starting_structure": "a calculated one from the Materials Project"}, "ground_state": {"method": "r²SCAN", "program": "our DFT code", "energy_above_hull_meV_per_atom": 0, "magnetic_order_without_4f_moments": "none"}, "notes_on_the_results": {"notes": ["The plasma frequency is 3.85 eV in the ab plane and 4.29 along c, with a root mean square of 4.00. On their own k-mesh, these sums have 0.71 states per eV and atom at the Fermi level.", "The resistivity times λ is 15.0 × 10⁻¹⁶ Ω m² in the ab plane and 11.3 along c, with a harmonic mean of 13.5."]}, "run_times": {"this_property": ["Our DFT code, r²SCAN single point with band energies (12 atoms, 320 k-points, bands at 48 k-points): 21 s on 4 vCPUs (AMD EPYC).", "Our DFT code, r²SCAN single point with band energies, 25 runs (12 atoms, 320 k-points): from 12 s (bands at 95 k-points) to 45 s (bands at 977 k-points) on 16 vCPUs (AMD EPYC), summing to 12 min.", "BoltzTraP2, band interpolation and Boltzmann transport, 5 runs (12 atoms, 14 bands): from 11 s (48 irreducible k-points) to 32 s (1,254 irreducible k-points) on 4 vCPUs (Intel Xeon), summing to 82 s.", "BoltzTraP2, band interpolation and Boltzmann transport, 2 runs (12 atoms, 14 bands): 90 s (3,600 irreducible k-points) and 9.0 min (9,768 irreducible k-points) on 32 vCPUs (AMD EPYC).", "Together these used 9.0 vCPU-hours."]}}